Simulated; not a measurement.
{"formula": "Nb3Ir2In3", "space_group": "P-62m", "property": "relaxed structure and formation energy", "method": {"name": "r²SCAN", "program": "dft", "known_error": "On alloys and other crystals with few anions or none in our tests, it missed measured formation enthalpies by 0.05 eV per atom and volumes by 1.5% on average. Its competing phases and elements may have used any of our builds. Put on one zero, their energies agreed within 0.13 meV per atom in nine of ten, but about one magnetic run in fifty ended in another state."}, "notes": ["A learned potential took the relaxation's first steps, and DFT finished it. No distortion of lower symmetry was looked for, except any that an order of spins or orbitals brings, so the crystal may be unstable against one.", "The values with spin–orbit coupling rest on a further run, with no atom moved. All the others leave it out.", "The hull is built from a list of measured and predicted phases of these elements, in the same method. Most of those were relaxed by a learned potential and then loosely by DFT, which in a few left the potential's cell as it was.", "In our tests the cohesive energies of 22 transition metals missed by 0.4 eV per atom on average, and a compound carries its elements' errors in proportion.", "The states at the Fermi level are averaged over about 0.1 eV.", "The formation energy is relative to bcc Nb, fcc Ir and tetragonal In.", "Our list of phases has no other structure of this formula, so none was compared."], "structure": {"cell": {"a": 7.595, "c": 2.935}, "sites": [["Nb", "3f", 0.3976, 0, 0], ["Ir", "2d", "1/3", "2/3", 0.5], ["In", "3g", 0.7595, 0, 0.5]], "relaxed_in": "r²SCAN", "before_relaxation": {"source": "a calculated one from the Alexandria database", "space_group": "P-62m", "cell": {"a": 7.647, "c": 2.95}, "sites": [["Nb", "3f", 0.3964, 0, 0], ["Ir", "2d", "1/3", "2/3", 0.5], ["In", "3g", 0.7587, 0, 0.5]]}}, "values": {"formation_energy_eV_per_atom": -0.325, "energy_above_hull_meV_per_atom": 53, "cohesive_energy_eV_per_atom": 5.42, "band_gap_eV": 0.0, "states_at_fermi_level_per_eV_per_atom": 0.53, "unenhanced_sommerfeld_coefficient_mJ_per_K2_per_mol_of_atoms": 1.26, "density_g_per_cm3": 11.41, "volume_Å3_per_atom": 18.33, "magnetic_order": "none", "formation_energy_with_spin_orbit_eV_per_atom": -0.325, "band_gap_with_spin_orbit_eV": 0.0, "states_at_fermi_level_with_spin_orbit_per_eV_per_atom": 0.52, "dimensions_of_bonding": 3, "is_polar": false, "nearest_neighbours_Å": {"Nb–Ir": 2.75, "In–In": 2.94}, "neighbours": {"Nb": "4 Ir at 2.75 Å, 2 Nb at 2.94 Å and 6 In (4 at 3.02 and 2 at 3.12 Å)", "Ir": "6 Nb at 2.75 Å, 2 Ir at 2.94 Å and 3 In at 2.95 Å", "In": "4 In (2 at 2.94 and 2 at 3.16 Å), 2 Ir at 2.95 Å and 6 Nb (4 at 3.02 and 2 at 3.12 Å)"}, "lowest_mixture_of_other_formulas": [{"formula": "IrIn3", "space_group": "Pnma", "share_of_atoms": 0.5, "formation_energy_eV_per_atom": -0.269, "structure_is_from": "the Materials Project"}, {"formula": "Nb3Ir", "space_group": "Pm-3n", "share_of_atoms": 0.5, "formation_energy_eV_per_atom": -0.487, "structure_is_from": "the Materials Project"}], "energy_above_that_mixture_meV_per_atom": 53}, "notes_on_the_results": {"notes": ["No lower state came from starting with parallel or opposed spins."]}, "run_times": {"relaxation_and_ground_state": ["The learned potential PET-MAD, first guess at the structure, which DFT may not use (8 atoms): 16 s on 4 vCPUs (AMD EPYC).", "r²SCAN single point, 9 runs: from 12 s (8 atoms, 300 k-points, light settings) to 43 s (16 atoms, 150 k-points, spin-polarised, light settings) on 4 vCPUs (Intel Xeon), summing to 3.7 min.", "r²SCAN single point, 3 runs (16 atoms, spin-polarised, light settings): from 16 s (150 k-points) to 54 s (216 k-points) on 16 vCPUs, summing to 1.8 min.", "r²SCAN relaxation (8 atoms, 325 k-points, 5 steps): 25 s on 4 vCPUs (Intel Xeon).", "r²SCAN single point with band energies (8 atoms, 351 k-points, bands at 156 k-points): 49 s on 4 vCPUs (Intel Xeon).", "r²SCAN single point with density of states (8 atoms, 160 k-points, 1,280-point k-mesh for the density of states): 28 s on 4 vCPUs (Intel Xeon).", "r²SCAN+SOC single point with density of states (8 atoms, 160 k-points, 1,280-point k-mesh for the density of states): 11 s on 16 vCPUs (AMD EPYC).", "Together these used 54 vCPU-minutes."]}}